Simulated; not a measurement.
{"formula": "W5RuIr6", "space_group": "Immm", "property": "relaxed structure and formation energy", "method": {"name": "r²SCAN", "program": "dft", "known_error": "On alloys and other crystals with few anions or none in our tests, it missed measured formation enthalpies by 0.05 eV per atom and volumes by 1.5% on average. Its competing phases and elements may have used any of our builds. Put on one zero, their energies agreed within 0.13 meV per atom in nine of ten, but about one magnetic run in fifty ended in another state."}, "notes": ["A learned potential took the relaxation's first steps, and DFT finished it. No distortion of lower symmetry was looked for, except any that an order of spins or orbitals brings, so the crystal may be unstable against one.", "The values with spin–orbit coupling rest on a further run, with no atom moved. All the others leave it out.", "The hull is built from a list of measured and predicted phases of these elements, in the same method. Most of those were relaxed by a learned potential and then loosely by DFT, which in a few left the potential's cell as it was.", "In our tests the cohesive energies of 22 transition metals missed by 0.4 eV per atom on average, and a compound carries its elements' errors in proportion.", "The states at the Fermi level are averaged over about 0.1 eV.", "A label such as W1 counts that element's sites, in the structure's order.", "The formation energy is relative to bcc W, hcp Ru and fcc Ir.", "Our list of phases has no other structure of this formula, so none was compared."], "values": {"formation_energy_eV_per_atom": -0.268, "energy_above_hull_meV_per_atom": 53, "cohesive_energy_eV_per_atom": 7.67, "band_gap_eV": 0.0, "states_at_fermi_level_per_eV_per_atom": 0.5, "unenhanced_sommerfeld_coefficient_mJ_per_K2_per_mol_of_atoms": 1.17, "density_g_per_cm3": 20.44, "volume_Å3_per_atom": 14.71, "magnetic_order": "none", "formation_energy_with_spin_orbit_eV_per_atom": -0.262, "band_gap_with_spin_orbit_eV": 0.0, "states_at_fermi_level_with_spin_orbit_per_eV_per_atom": 0.49, "dimensions_of_bonding": 3, "is_polar": false, "nearest_neighbours_Å": {"W–Ru": 2.73, "Ru–Ir": 2.74, "W–Ir": 2.74, "W–W": 2.74}, "neighbours": {"W1": "4 W at 2.74 Å and 8 Ir at 2.75 Å [cuboctahedron]", "W2": "2 Ru at 2.73 Å, 8 Ir (2 at 2.74, 4 at 2.75 and 2 at 2.78 Å) and 2 W at 2.77 Å [cuboctahedron]", "W3": "4 W (2 at 2.74 and 2 at 2.77 Å) and 8 Ir (4 at 2.75 and 4 at 2.76 Å) [cuboctahedron]", "Ru": "4 W at 2.73 Å and 8 Ir (4 at 2.74 and 4 at 2.75 Å) [cuboctahedron]", "Ir1": "6 W (2 at 2.74 and 4 at 2.75 Å), 4 Ir at 2.74 Å and 2 Ru at 2.75 Å [cuboctahedron]", "Ir2": "1 Ru at 2.74 Å, 4 Ir (2 at 2.74 and 2 at 2.75 Å) and 7 W (4 at 2.75, 2 at 2.76 and 1 at 2.78 Å) [cuboctahedron]"}, "shortest_distances_of_other_pairs_Å": {"Ru–Ru": 3.88}, "lowest_mixture_of_other_formulas": [{"formula": "WIr", "space_group": "Pmma", "share_of_atoms": 0.667, "formation_energy_eV_per_atom": -0.301, "structure_is_from": "the Materials Project"}, {"formula": "WRuIr2", "space_group": "Cmcm", "share_of_atoms": 0.333, "formation_energy_eV_per_atom": -0.359, "structure_is_by_analogy": true}], "energy_above_that_mixture_meV_per_atom": 53}, "structure": {"cell": {"a": 3.885, "b": 7.796, "c": 11.66}, "sites": [["W", "2a", 0, 0, 0], ["W", "4i", 0, 0, 0.3354], ["W", "4j", 0.5, 0, 0.1663], ["Ru", "2d", 0.5, 0, 0.5], ["Ir", "4h", 0, 0.2504, 0.5], ["Ir", "8l", 0, 0.251, 0.1663]], "relaxed_in": "r²SCAN", "before_relaxation": {"source": "a calculated one from the Alexandria database", "space_group": "Immm", "cell": {"a": 3.916, "b": 7.846, "c": 11.731}, "sites": [["W", "2a", 0, 0, 0], ["W", "4i", 0, 0, 0.3351], ["W", "4j", 0.5, 0, 0.1665], ["Ru", "2d", 0.5, 0, 0.5], ["Ir", "4h", 0, 0.2505, 0.5], ["Ir", "8l", 0, 0.2504, 0.1663]]}}, "notes_on_the_results": {"notes": ["No lower state came from starting with parallel or opposed spins."]}, "run_times": {"relaxation_and_ground_state": ["The learned potential PET-MAD, first guess at the structure, which DFT may not use (12 atoms): 11 s on 4 vCPUs (Intel Xeon).", "r²SCAN single point, 7 runs (12 atoms): from 16 s (189 k-points, light settings) to 39 s (189 k-points, spin-polarised, light settings) on 4 vCPUs (Intel Xeon), summing to 3.0 min.", "r²SCAN single point, 4 runs: from 8 s (12 atoms, 540 k-points) to 69 s (24 atoms, 144 k-points, spin-polarised, light settings) on 16 vCPUs, summing to 2.0 min.", "r²SCAN relaxation (12 atoms, 288 k-points, 5 steps): 8 s on 16 vCPUs (AMD EPYC).", "r²SCAN single point with band energies (12 atoms, 288 k-points, bands at 192 k-points): 20 s on 16 vCPUs (Intel Xeon).", "r²SCAN single point with density of states (12 atoms, 128 k-points, 1,024-point k-mesh for the density of states): 11 s on 16 vCPUs (Intel Xeon).", "r²SCAN+SOC single point with density of states (12 atoms, 128 k-points, 1,024-point k-mesh for the density of states): 38 s on 16 vCPUs (Intel Xeon).", "Together these used 65 vCPU-minutes."]}}